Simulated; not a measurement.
{"formula": "RbSbH2Cl8", "space_group": "P-1", "property": "refractive index and optical absorption", "method": {"name": "r²SCAN+rVV10 by independent particles, moved to HSE06's gap, without excitons, local fields, phonons or spin–orbit coupling", "program": "dft", "known_error": "In our tests on 54 crystals with direct gaps over 1.2 eV, it missed the refractive index measured below the gap by 3% on average, while Abbe numbers were about a quarter too high, and absorption near the edge was often only half the measured."}, "notes": ["Local fields would lower the index and the absorption most for light polarised perpendicular to its layers. In our tests on four layered semiconductors, that index less the one within the layers was 0.2 to 0.6 too high, so a large birefringence may be half the real one, and a small one many times too small or of the wrong sign. If p, d or f levels of Sb form a band edge, spin–orbit coupling mixes them, which can brighten a weak or forbidden transition, though not one that parity forbids, and can shrink the spread between polarisations.", "The onsets share the error of HSE06's gap. In our tests on 31 oxides and halides of Zn, Cd, Ga, In, Ge, Sn or Sb, HSE06's gap was nearly always narrower than the measured one, by 0.55 eV on average.", "Coordinates of k are in the reciprocal axes of the conventional cell.", "The remaining notes are on the crystal's structure and ground state.", "The gap of a halide in r²SCAN+rVV10 is typically 25 to 35% too narrow, by our tests."], "caution": "The crystal's structure or ground state is in some doubt; see the notes after the results.", "structure": {"cell": {"a": 6.144, "b": 6.212, "c": 8.971, "alpha": 76.86, "beta": 77.47, "gamma": 77.49}, "sites": [["Rb", "1a", 0, 0, 0], ["Sb", "1b", 0, 0, 0.5], ["H", "2i", 0.4727, 0.7058, 0.2685], ["Cl", "2i", 0.1711, 0.2101, 0.26], ["Cl", "2i", 0.0816, 0.2495, 0.6389], ["Cl", "2i", 0.3557, 0.7621, 0.5244], ["Cl", "2i", 0.5316, 0.6918, 0.1221]], "relaxed_in": "r²SCAN+rVV10", "starting_structure": "a calculated one from the Alexandria database"}, "values": {"refractive_index_at_long_wavelengths": 1.71, "electronic_permittivity": 2.91, "refractive_index_at_589_nm": 1.74, "refractive_index_at_589_nm_by_polarisation": {"at 26° from b": 1.73, "at 31° from a": 1.73, "at 33° from c": 1.78}, "birefringence_at_long_wavelengths": 0.05, "birefringence_at_589_nm": 0.051, "abbe_number": 25, "onset_of_direct_absorption_at_1_per_μm_eV": 3.59, "onset_above_band_gap_eV": 0.2, "onset_of_direct_absorption_at_10_per_μm_eV": 4.29, "direct_absorption_at_589_nm_per_μm": 0, "efficiency_of_an_ideal_solar_cell_0.5_μm_thick_by_direct_absorption_percent": 0.9}, "ground_state": {"method": "r²SCAN+rVV10", "program": "dft", "energy_above_hull_meV_per_atom": 32, "magnetic_order": "none"}, "notes_on_the_results": {"notes": ["Every transition is moved up by 0.89 eV, which makes the least direct gap 3.59 eV, as in HSE06. The band gap in HSE06 is 3.39 eV, and without phonons nothing is absorbed between the two.", "The transition across r²SCAN+rVV10's least direct gap, at a point near k = (0.17, 0.5, 0.44), is weak: its Kane energy 2|p|²/m is 0.02 eV, as a mean over polarisations. No transition at that point up to 3.0 eV higher has a mean Kane energy of 1 eV.", "Some polarisation reaches 1 per μm at 3.59 eV, and at 3.73 eV all of them do, a spread of 0.14 eV. The first polarisation lies at 33° from b and the last at 14° from c, 82° apart.", "Up to 11 eV, the mean ε₂, smoothed by 0.1 eV, has peaks of 0.79 at 3.9 eV, 1.0 at 4.4 eV, 5.7 at 7.5 eV and 4.9 at 8.8 eV.", "The remaining notes are on the crystal's structure and ground state.", "The crystal's relaxation moved far from the starting structure."]}, "run_times": {"this_property": ["HSE06 single point with band energies (12 atoms, 32 k-points, bands at 5 k-points): 23 s on 16 vCPUs (Intel Xeon).", "r²SCAN+rVV10 single point with independent-particle optics (12 atoms, 64 k-points, 99 bands, k·p interpolation between the k-points): 34 s on 16 vCPUs (Intel Xeon).", "r²SCAN+rVV10 single point with independent-particle optics (12 atoms, 64 k-points, 1 k-point for the optics, 26 empty bands): 16 s on 16 vCPUs (Intel Xeon).", "Together these used 19 vCPU-minutes."]}}